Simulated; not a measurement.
{"formula": "SrAl", "space_group": "Pmmn", "property": "magnetic moments under pressure", "method": {"name": "r²SCAN, from cells of slightly less and more volume with the shape and atoms relaxed, at 0 K", "program": "dft", "known_error": "In our tests of r²SCAN on three strongly magnetic metals, the net moment's fall with pressure was within 12% of the measured one in two of them, but three times too small in YFe₂, and in 29 crystals whose d ln m/d ln V was 1 or more, another meta-GGA found no magnetic order in half, and typically differed by a factor of two in the rest."}, "caution": "Some of these results are doubtful; see the notes after them.", "values": {"log_moment_slope_with_log_volume": 1.26, "hydrostatic_bulk_modulus_GPa": 32.4}, "structure": {"origin_choice": 2, "cell": {"a": 5.892, "b": 9.986, "c": 10.314}, "sites": [["Sr", "2a", 0.25, 0.25, -0.0009], ["Sr", "4e", 0.25, 0.0656, 0.4164], ["Sr", "4e", 0.25, 0.5514, 0.8125], ["Al", "2b", 0.25, 0.75, 0.5407], ["Al", "4e", 0.25, 0.6132, 0.135], ["Al", "4f", 0.0052, 0.25, 0.6847]], "relaxed_in": "r²SCAN", "starting_structure": "a guess, made by putting other elements into another crystal's structure, and relaxing or resizing it with learned potentials"}, "ground_state": {"method": "r²SCAN", "program": "dft", "energy_above_hull_meV_per_atom": 15, "magnetic_order": "ferromagnetic", "kind_of_order_is_decided_in_this_method": false}, "notes_on_the_results": {"notes": ["With 2% less and more volume (steps of 0.02 in ln V), and the shape and atoms relaxed, in the same magnetic order, the pressure changes by +0.67 and −0.62 GPa, which is a bulk modulus of 32.4 GPa. Each 1% of volume changes a by 0.31%, b by 0.40% and c by 0.29%.", "The integral of the spin density's size, which is 0.07 μB per atom, changes by −2.48% when squeezed and by +2.56% when stretched, so d ln m/d ln V is 1.26. The net moment changes by −0.003 and +0.003 μB per formula unit.", "Its elastic constants didn't settle whether the structure is mechanically stable, and these results are for it with its symmetry kept.", "The remaining notes are on the crystal's structure and ground state.", "Learned potentials relaxed some other structures of this formula and put them higher, and DFT didn't calculate them, so one may still be lower.", "The magnetic order is undecided, since a rougher run with opposed spins, which are slight within the atomic spheres, ended near or below parallel spins and wasn't followed up. DFT often gives a metal weak moments that the real one lacks, so this one's may not be real."]}, "run_times": {"this_property": ["r²SCAN relaxation in a fixed cell, 6 runs (20 atoms, 160 k-points, spin-polarised): from 50 s (3 steps) to 2.5 min (4 steps) on 16 vCPUs (AMD EPYC), summing to 7.8 min."]}}